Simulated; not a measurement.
{"material": "amorphous Mg₀.₆B₀.₄O₁.₂ on GaN", "family": "amorphous insulators on GaN and silicon carbide", "design": {"channel": "GaN", "host": "Mg", "guest": "B", "share": 0.4, "nitrogen": 0}, "what": "one periodic stack of amorphous Mg₀.₆B₀.₄O₁.₂ and GaN(0001), with two interfaces", "formula": "Ga120Mg39B26H18N120O87", "method": "Quenched from the melt with the learned potential PET-MAD, and partly relaxed in r²SCAN with the channel's inner planes held. The barriers use this stack's line-up, HSE06 edges for the channel, and dielectric-dependent PBE0 edges for the vibrating glass. The channel is two mirrored halves, whose backs are capped with hydrogen and face each other across a gap.", "check_against_measurements": {"summary": "Barriers for holes were compared with 18 photoemission values from three groups, mostly of simple oxides on GaN. A change of insulator within one group's values was 0.63 eV off, against 1.03 eV for predicting no change, but among the metal oxides alone it was hardly better than predicting no change. Barriers for electrons failed the same check (1.6 eV off, no better than no change), and oxynitrides, the interface's own dipole and the other properties are unchecked.", "properties": {"barrier for holes": {"bar": "missed, with an error in a change of 0.63 eV, where 0.5 was allowed and predicting no change gives 1.03", "least_change_taken_as_resolved": "0.65 eV"}}, "failed": {"barrier for electrons": "an error in a change of 1.63 eV, against a bar of 0.50 and 1.60 for predicting no change"}}, "known_limit": "Against 12 measured cases on GaN and SiC, ten of this method's conduction edges were within about 0.8 eV, as often high as low. MgO's was about 3 eV too low, and that of an oxide of Al and Ti 1.5 eV too high. So a change in the barrier for electrons between insulators was no better than predicting none.", "caveats": ["By our own rule, a cell is partly crystallised if its cations' strongest Bragg peak is over half a perfect crystal's. Glassy ones have 0.15 to 0.4 of it, and some lie between.", "The hybrid's gaps of these glasses can miss those of real films by about 2 eV either way. Silica's is 9.9 eV against a measured 8.9 (Afanas'ev and Stesmans, 2000), and MgO's barriers on GaN are 2.3 eV for holes and 0.1 for electrons, against a measured 1.2 and 2.8 (Supardan and colleagues, 2019)."], "why_null": "On GaN, this method put the conduction edge about 3 eV too low for MgO, and 1.5 eV too high for an oxide of Al and Ti, so it gives no barrier for electrons for insulators like those.", "against_photoemission": "This very pair wasn't compared. In the check's MgO on GaN, the insulator's conduction edge over the channel's valence edge is 2.91 eV below one group's measured value, and the barrier for holes is 1.12 eV above one group's measured value. This design may miss by another amount.", "quench_ps": 13.8, "partly_crystallised": false, "strongest_bragg_peak_of_the_cations": 0.157, "barriers_ev": {"electrons": null, "holes": 2.155}, "r2scan_gap_at_one_k_point_ev": 2.244, "largest_force_left_ev_angstrom": 0.086, "structure_from_learned_potential": {"lattice_angstrom": [[9.567, 5.524, 0.0], [-9.567, 5.524, 0.0], [0.0, 0.0, 47.007]], "sites_fractional": [["Ga", 0.9923, 0.4963, 0.597], ["Ga", 0.1622, 0.8313, 0.5947], ["Ga", 0.0016, 0.9983, 0.6], ["Ga", 0.1662, 0.3332, 0.5987], ["Ga", 0.3284, 0.6646, 0.5988], ["Ga", 0.3343, 0.1697, 0.5965], ["Ga", 0.498, 0.498, 0.5944], ["Ga", 0.6609, 0.8302, 0.5994], ["Ga", 0.4973, 0.0015, 0.5988], ["Ga", 0.6603, 0.3359, 0.596], ["Ga", 0.8258, 0.6659, 0.5967], ["Ga", 0.8336, 0.1682, 0.5906], ["N", 0.163, 0.6605, 0.5833], ["N", 0.3338, 0.002, 0.5832], ["N", 0.1644, 0.1666, 0.5842], ["N", 0.33, 0.5008, 0.5841], ["N", 0.4946, 0.8327, 0.5849], ["N", 0.4975, 0.3332, 0.5806], ["N", 0.6617, 0.6687, 0.5826], ["N", 0.8309, 0.998, 0.585], ["N", 0.665, 0.168, 0.5842], ["N", 0.8284, 0.4999, 0.5828], ["N", 0.9937, 0.8324, 0.5828], ["N", 0.0012, 0.3326, 0.5825], ["Ga", 0.1667, 0.6656, 0.5419], ["Ga", 0.3338, 0.0008, 0.5418], ["Ga", 0.1662, 0.1664, 0.5425], ["Ga", 0.3326, 0.5004, 0.5421], ["Ga", 0.4991, 0.8328, 0.5427], ["Ga", 0.4995, 0.3331, 0.5405], ["Ga", 0.6665, 0.6672, 0.5416], ["Ga", 0.8334, 0.9975, 0.542], ["Ga", 0.6647, 0.1667, 0.5413], ["Ga", 0.8329, 0.5005, 0.5417], ["Ga", 0.9988, 0.8334, 0.5418], ["Ga", 0.0021, 0.3348, 0.541], ["N", 0.0, 0.5, 0.528], ["N", 0.1667, 0.8333, 0.528], ["N", 0.0, 0.0, 0.528], ["N", 0.1667, 0.3333, 0.528], ["N", 0.3333, 0.6667, 0.528], ["N", 0.3333, 0.1667, 0.528], ["N", 0.5, 0.5, 0.528], ["N", 0.6667, 0.8333, 0.528], ["N", 0.5, 0.0, 0.528], ["N", 0.6667, 0.3333, 0.528], ["N", 0.8333, 0.6667, 0.528], ["N", 0.8333, 0.1667, 0.528], ["Ga", 0.0, 0.5, 0.4864], ["Ga", 0.1667, 0.8333, 0.4864], ["Ga", 0.0, 0.0, 0.4864], ["Ga", 0.1667, 0.3333, 0.4864], ["Ga", 0.3333, 0.6667, 0.4864], ["Ga", 0.3333, 0.1667, 0.4864], ["Ga", 0.5, 0.5, 0.4864], ["Ga", 0.6667, 0.8333, 0.4864], ["Ga", 0.5, 0.0, 0.4864], ["Ga", 0.6667, 0.3333, 0.4864], ["Ga", 0.8333, 0.6667, 0.4864], ["Ga", 0.8333, 0.1667, 0.4864], ["N", 0.1667, 0.6667, 0.4728], ["N", 0.3333, 1.0, 0.4728], ["N", 0.1667, 0.1667, 0.4728], ["N", 0.3333, 0.5, 0.4728], ["N", 0.5, 0.8333, 0.4728], ["N", 0.5, 0.3333, 0.4728], ["N", 0.6667, 0.6667, 0.4728], ["N", 0.8333, 1.0, 0.4728], ["N", 0.6667, 0.1667, 0.4728], ["N", 0.8333, 0.5, 0.4728], ["N", 0.0, 0.8333, 0.4728], ["N", 1.0, 0.3333, 0.4728], ["Ga", 0.1667, 0.6667, 0.4311], ["Ga", 0.3333, 1.0, 0.4311], ["Ga", 0.1667, 0.1667, 0.4311], ["Ga", 0.3333, 0.5, 0.4311], ["Ga", 0.5, 0.8333, 0.4311], ["Ga", 0.5, 0.3333, 0.4311], ["Ga", 0.6667, 0.6667, 0.4311], ["Ga", 0.8333, 1.0, 0.4311], ["Ga", 0.6667, 0.1667, 0.4311], ["Ga", 0.8333, 0.5, 0.4311], ["Ga", 0.0, 0.8333, 0.4311], ["Ga", 1.0, 0.3333, 0.4311], ["N", 0.0, 0.5, 0.4175], ["N", 0.1667, 0.8333, 0.4175], ["N", 0.0, 0.0, 0.4175], ["N", 0.1667, 0.3333, 0.4175], ["N", 0.3333, 0.6667, 0.4175], ["N", 0.3333, 0.1667, 0.4175], ["N", 0.5, 0.5, 0.4175], ["N", 0.6667, 0.8333, 0.4175], ["N", 0.5, 0.0, 0.4175], ["N", 0.6667, 0.3333, 0.4175], ["N", 0.8333, 0.6667, 0.4175], ["N", 0.8333, 0.1667, 0.4175], ["Ga", 0.0, 0.5, 0.3759], ["Ga", 0.1667, 0.8333, 0.3759], ["Ga", 0.0, 0.0, 0.3759], ["Ga", 0.1667, 0.3333, 0.3759], ["Ga", 0.3333, 0.6667, 0.3759], ["Ga", 0.3333, 0.1667, 0.3759], ["Ga", 0.5, 0.5, 0.3759], ["Ga", 0.6667, 0.8333, 0.3759], ["Ga", 0.5, 0.0, 0.3759], ["Ga", 0.6667, 0.3333, 0.3759], ["Ga", 0.8333, 0.6667, 0.3759], ["Ga", 0.8333, 0.1667, 0.3759], ["N", 0.1667, 0.6667, 0.3623], ["N", 0.3333, 1.0, 0.3623], ["N", 0.1667, 0.1667, 0.3623], ["N", 0.3333, 0.5, 0.3623], ["N", 0.5, 0.8333, 0.3623], ["N", 0.5, 0.3333, 0.3623], ["N", 0.6667, 0.6667, 0.3623], ["N", 0.8333, 1.0, 0.3623], ["N", 0.6667, 0.1667, 0.3623], ["N", 0.8333, 0.5, 0.3623], ["N", 0.0, 0.8333, 0.3623], ["N", 1.0, 0.3333, 0.3623], ["H", 0.3333, 1.0, 0.3406], ["H", 0.1667, 0.1667, 0.3406], ["H", 0.3333, 0.5, 0.3406], ["H", 0.5, 0.8333, 0.3406], ["H", 0.6667, 0.6667, 0.3406], ["H", 0.6667, 0.1667, 0.3406], ["H", 0.8333, 0.5, 0.3406], ["H", 0.0, 0.8333, 0.3406], ["H", 1.0, 0.3333, 0.3406], ["Ga", 0.0055, 0.5063, 0.999], ["Ga", 0.166, 0.8368, 0.9995], ["Ga", 0.0049, 0.0024, 0.0007], ["Ga", 0.1645, 0.3333, 0.0017], ["Ga", 0.3353, 0.6725, 0.9985], ["Ga", 0.3359, 0.1728, 0.0014], ["Ga", 0.503, 0.4978, 0.0011], ["Ga", 0.6686, 0.8364, 0.9995], ["Ga", 0.5019, 0.005, 0.0033], ["Ga", 0.6701, 0.3296, 0.001], ["Ga", 0.8326, 0.6708, 0.9982], ["Ga", 0.8413, 0.1695, 0.0017], ["N", 0.1704, 0.6714, 0.0134], ["N", 0.3328, 0.004, 0.014], ["N", 0.1698, 0.1709, 0.0147], ["N", 0.3356, 0.5029, 0.0121], ["N", 0.5008, 0.8358, 0.0134], ["N", 0.5058, 0.3326, 0.0147], ["N", 0.666, 0.6672, 0.0134], ["N", 0.8359, 0.0009, 0.014], ["N", 0.6729, 0.1668, 0.0149], ["N", 0.8341, 0.5021, 0.0118], ["N", 0.9989, 0.8319, 0.0141], ["N", 0.0023, 0.3403, 0.0149], ["Ga", 0.1672, 0.6673, 0.0548], ["Ga", 0.3322, 1.0, 0.0555], ["Ga", 0.1667, 0.1668, 0.0558], ["Ga", 0.3337, 0.5009, 0.0547], ["Ga", 0.5002, 0.8327, 0.0551], ["Ga", 0.5009, 0.3331, 0.0558], ["Ga", 0.6675, 0.6671, 0.0549], ["Ga", 0.8336, 0.9998, 0.0553], ["Ga", 0.6681, 0.1671, 0.0561], ["Ga", 0.834, 0.5011, 0.0544], ["Ga", 0.9997, 0.8326, 0.0551], ["Ga", 0.0002, 0.3348, 0.0558], ["N", 0.0, 0.5, 0.0689], ["N", 0.1667, 0.8333, 0.0689], ["N", 0.0, 0.0, 0.0689], ["N", 0.1667, 0.3333, 0.0689], ["N", 0.3333, 0.6667, 0.0689], ["N", 0.3333, 0.1667, 0.0689], ["N", 0.5, 0.5, 0.0689], ["N", 0.6667, 0.8333, 0.0689], ["N", 0.5, 0.0, 0.0689], ["N", 0.6667, 0.3333, 0.0689], ["N", 0.8333, 0.6667, 0.0689], ["N", 0.8333, 0.1667, 0.0689], ["Ga", 0.0, 0.5, 0.1105], ["Ga", 0.1667, 0.8333, 0.1105], ["Ga", 0.0, 0.0, 0.1105], ["Ga", 0.1667, 0.3333, 0.1105], ["Ga", 0.3333, 0.6667, 0.1105], ["Ga", 0.3333, 0.1667, 0.1105], ["Ga", 0.5, 0.5, 0.1105], ["Ga", 0.6667, 0.8333, 0.1105], ["Ga", 0.5, 0.0, 0.1105], ["Ga", 0.6667, 0.3333, 0.1105], ["Ga", 0.8333, 0.6667, 0.1105], ["Ga", 0.8333, 0.1667, 0.1105], ["N", 0.1667, 0.6667, 0.1241], ["N", 0.3333, 1.0, 0.1241], ["N", 0.1667, 0.1667, 0.1241], ["N", 0.3333, 0.5, 0.1241], ["N", 0.5, 0.8333, 0.1241], ["N", 0.5, 0.3333, 0.1241], ["N", 0.6667, 0.6667, 0.1241], ["N", 0.8333, 1.0, 0.1241], ["N", 0.6667, 0.1667, 0.1241], ["N", 0.8333, 0.5, 0.1241], ["N", 0.0, 0.8333, 0.1241], ["N", 1.0, 0.3333, 0.1241], ["Ga", 0.1667, 0.6667, 0.1658], ["Ga", 0.3333, 1.0, 0.1658], ["Ga", 0.1667, 0.1667, 0.1658], ["Ga", 0.3333, 0.5, 0.1658], ["Ga", 0.5, 0.8333, 0.1658], ["Ga", 0.5, 0.3333, 0.1658], ["Ga", 0.6667, 0.6667, 0.1658], ["Ga", 0.8333, 1.0, 0.1658], ["Ga", 0.6667, 0.1667, 0.1658], ["Ga", 0.8333, 0.5, 0.1658], ["Ga", 0.0, 0.8333, 0.1658], ["Ga", 1.0, 0.3333, 0.1658], ["N", 0.0, 0.5, 0.1794], ["N", 0.1667, 0.8333, 0.1794], ["N", 0.0, 0.0, 0.1794], ["N", 0.1667, 0.3333, 0.1794], ["N", 0.3333, 0.6667, 0.1794], ["N", 0.3333, 0.1667, 0.1794], ["N", 0.5, 0.5, 0.1794], ["N", 0.6667, 0.8333, 0.1794], ["N", 0.5, 0.0, 0.1794], ["N", 0.6667, 0.3333, 0.1794], ["N", 0.8333, 0.6667, 0.1794], ["N", 0.8333, 0.1667, 0.1794], ["Ga", 0.0, 0.5, 0.221], ["Ga", 0.1667, 0.8333, 0.221], ["Ga", 0.0, 0.0, 0.221], ["Ga", 0.1667, 0.3333, 0.221], ["Ga", 0.3333, 0.6667, 0.221], ["Ga", 0.3333, 0.1667, 0.221], ["Ga", 0.5, 0.5, 0.221], ["Ga", 0.6667, 0.8333, 0.221], ["Ga", 0.5, 0.0, 0.221], ["Ga", 0.6667, 0.3333, 0.221], ["Ga", 0.8333, 0.6667, 0.221], ["Ga", 0.8333, 0.1667, 0.221], ["N", 0.1667, 0.6667, 0.2346], ["N", 0.3333, 1.0, 0.2346], ["N", 0.1667, 0.1667, 0.2346], ["N", 0.3333, 0.5, 0.2346], ["N", 0.5, 0.8333, 0.2346], ["N", 0.5, 0.3333, 0.2346], ["N", 0.6667, 0.6667, 0.2346], ["N", 0.8333, 1.0, 0.2346], ["N", 0.6667, 0.1667, 0.2346], ["N", 0.8333, 0.5, 0.2346], ["N", 0.0, 0.8333, 0.2346], ["N", 1.0, 0.3333, 0.2346], ["H", 0.3333, 1.0, 0.2563], ["H", 0.1667, 0.1667, 0.2563], ["H", 0.3333, 0.5, 0.2563], ["H", 0.5, 0.8333, 0.2563], ["H", 0.6667, 0.6667, 0.2563], ["H", 0.6667, 0.1667, 0.2563], ["H", 0.8333, 0.5, 0.2563], ["H", 0.0, 0.8333, 0.2563], ["H", 1.0, 0.3333, 0.2563], ["Mg", 0.1811, 0.0437, 0.9397], ["O", 0.3736, 0.901, 0.7448], ["O", 0.8285, 0.2973, 0.7755], ["B", 0.7792, 0.0014, 0.7793], ["B", 0.4254, 0.53, 0.8971], ["O", 0.6299, 0.3443, 0.6351], ["B", 0.5985, 0.1507, 0.9499], ["B", 0.957, 0.4134, 0.773], ["O", 0.9097, 0.5967, 0.7209], ["B", 0.8367, 0.6697, 0.7154], ["O", 0.9488, 0.0428, 0.7016], ["Mg", 0.0016, 0.6827, 0.9408], ["O", 0.8959, 0.9171, 0.9058], ["O", 0.3946, 0.7886, 0.6838], ["B", 0.7107, 0.2455, 0.7036], ["Mg", 0.3318, 0.3974, 0.6653], ["Mg", 0.3305, 0.4951, 0.8361], ["O", 0.8006, 0.8908, 0.7766], ["Mg", 0.6397, 0.6543, 0.6567], ["O", 0.1682, 0.3198, 0.6933], ["O", 0.1547, 0.8206, 0.6321], ["O", 0.002, 0.3223, 0.923], ["O", 0.1745, 0.516, 0.8242], ["B", 0.4317, 0.3943, 0.7411], ["O", 0.3075, 0.9944, 0.6773], ["Mg", 0.9436, 0.6199, 0.8816], ["O", 0.6731, 0.2831, 0.9612], ["O", 0.5008, 0.8872, 0.9161], ["B", 0.9933, 0.5991, 0.698], ["Mg", 0.6432, 0.801, 0.8069], ["Mg", 0.3425, 0.8741, 0.9411], ["O", 0.2954, 0.4901, 0.9085], ["O", 0.9521, 0.4462, 0.6339], ["O", 0.5582, 0.7749, 0.7384], ["B", 0.496, 0.5548, 0.7978], ["Mg", 0.6604, 0.1476, 0.8014], ["O", 0.0015, 0.5506, 0.8487], ["Mg", 0.5965, 0.4623, 0.8627], ["Mg", 0.851, 0.5138, 0.8222], ["O", 0.5122, 0.46, 0.9627], ["O", 0.0514, 0.3739, 0.8634], ["Mg", 0.3453, 0.9797, 0.8292], ["Mg", 0.1078, 0.4803, 0.657], ["O", 0.3167, 0.6009, 0.7381], ["Mg", 0.4835, 0.2975, 0.8009], ["B", 0.4566, 0.6405, 0.736], ["O", 0.7821, 0.6319, 0.8668], ["Mg", 0.1874, 0.5107, 0.9409], ["O", 0.292, 0.3136, 0.7502], ["O", 0.3725, 0.8976, 0.7965], ["O", 0.1523, 0.8373, 0.7124], ["Mg", 0.8185, 0.4872, 0.653], ["O", 0.0908, 0.552, 0.7008], ["Mg", 0.143, 0.4319, 0.7233], ["Mg", 0.4435, 0.1292, 0.7424], ["O", 0.0118, 0.9945, 0.6387], ["O", 0.5041, 0.0066, 0.6384], ["O", 0.3383, 0.6881, 0.9584], ["O", 0.8329, 0.6848, 0.9585], ["B", 0.7929, 0.7107, 0.8429], ["Mg", 0.6384, 0.9666, 0.6591], ["O", 0.8085, 0.6589, 0.6357], ["B", 0.0753, 0.4819, 0.8453], ["Mg", 0.514, 0.7376, 0.9368], ["B", 0.219, 0.8953, 0.8918], ["O", 0.7499, 0.2613, 0.8378], ["O", 0.8453, 0.1178, 0.6651], ["O", 0.6733, 0.8346, 0.9609], ["B", 0.6233, 0.2712, 0.841], ["O", 0.4954, 0.3336, 0.9225], ["B", 0.0005, 0.2705, 0.9499], ["O", 0.5763, 0.2781, 0.8691], ["O", 0.4383, 0.5996, 0.6746], ["O", 0.51, 0.1578, 0.823], ["Mg", 0.0763, 0.9051, 0.7434], ["Mg", 0.8538, 0.3752, 0.936], ["B", 0.0623, 0.6775, 0.7767], ["Mg", 0.5627, 0.9596, 0.7262], ["O", 0.8728, 0.1959, 0.9625], ["O", 0.0721, 0.4201, 0.7624], ["O", 0.691, 0.0345, 0.8848], ["O", 0.8026, 0.2525, 0.7244], ["O", 0.7976, 0.0766, 0.7546], ["O", 0.6262, 0.6117, 0.7881], ["Mg", 0.2595, 0.7347, 0.718], ["O", 0.6215, 0.14, 0.9207], ["B", 0.6033, 0.0117, 0.9065], ["B", 0.5011, 0.3491, 0.6429], ["O", 0.1081, 0.7713, 0.9024], ["Mg", 0.0414, 0.1633, 0.6595], ["Mg", 0.8529, 0.2074, 0.8638], ["O", 0.5157, 0.3378, 0.7385], ["B", 0.3886, 0.6826, 0.667], ["O", 0.3443, 0.207, 0.9616], ["O", 0.98, 0.6461, 0.6729], ["O", 0.7362, 0.6293, 0.695], ["Mg", 0.4835, 0.1522, 0.6643], ["Mg", 0.6213, 0.4287, 0.7033], ["B", 0.4457, 0.3309, 0.949], ["O", 0.4884, 0.5319, 0.7336], ["O", 0.5005, 0.4754, 0.6334], ["O", 0.7152, 0.0077, 0.8036], ["O", 0.8603, 0.7002, 0.82], ["O", 0.1973, 0.7073, 0.7702], ["O", 0.4295, 0.4841, 0.8695], ["O", 0.407, 0.4198, 0.8068], ["O", 0.6485, 0.404, 0.8258], ["O", 0.3034, 0.6588, 0.6416], ["O", 0.1623, 0.343, 0.638], ["Mg", 0.4667, 0.1743, 0.8999], ["Mg", 0.7694, 0.9121, 0.8754], ["O", 0.6422, 0.8166, 0.638], ["O", 0.2561, 0.0775, 0.7193], ["Mg", 0.1271, 0.307, 0.8936], ["O", 0.5027, 0.034, 0.9638], ["O", 0.5778, 0.1261, 0.7011], ["O", 0.4409, 0.644, 0.8039], ["O", 0.7038, 0.9533, 0.6992], ["Mg", 0.8305, 0.7314, 0.7799], ["Mg", 0.2459, 0.5647, 0.7834], ["O", 0.8649, 0.7756, 0.7343], ["B", 0.324, 0.8483, 0.7712], ["O", 0.7254, 0.7887, 0.8433], ["Mg", 0.8499, 0.868, 0.9457], ["Mg", 0.9954, 0.8088, 0.6506], ["O", 0.1254, 0.1313, 0.9075], ["O", 0.5491, 0.6156, 0.9114], ["B", 0.9957, 0.0488, 0.8961], ["O", 0.1318, 0.3294, 0.9626], ["O", 0.2556, 0.9257, 0.8644], ["O", 0.1706, 0.8485, 0.9605], ["O", 0.9634, 0.5381, 0.7846], ["O", 0.3779, 0.2164, 0.634], ["O", 0.0197, 0.5227, 0.9596], ["O", 0.6118, 0.1263, 0.7585], ["O", 0.3329, 0.1512, 0.7777], ["O", 0.7414, 0.3587, 0.6875], ["B", 0.2398, 0.1775, 0.7643], ["B", 0.2395, 0.9691, 0.7018], ["Mg", 0.6752, 0.538, 0.9307], ["Mg", 0.3128, 0.8553, 0.6533], ["Mg", 0.1352, 0.1664, 0.7185], ["O", 0.4829, 0.3446, 0.6739], ["O", 0.0299, 0.777, 0.7756], ["O", 0.3032, 0.9965, 0.9129], ["O", 0.9542, 0.1023, 0.8738], ["B", 0.8369, 0.0448, 0.6892], ["O", 0.0194, 0.0071, 0.9627], ["B", 0.7577, 0.1899, 0.7519], ["O", 0.1036, 0.0888, 0.759], ["O", 0.8427, 0.5233, 0.9163], ["Mg", 0.7692, 0.8843, 0.7322]]}, "structure_after_r2scan": {"lattice_angstrom": [[9.567, 5.524, 0.0], [-9.567, 5.524, 0.0], [0.0, 0.0, 47.007]], "sites_fractional": [["Ga", 0.9936, 0.4959, 0.5968], ["Ga", 0.1637, 0.8312, 0.5946], ["Ga", 0.0032, 0.9981, 0.5998], ["Ga", 0.1676, 0.3332, 0.5986], ["Ga", 0.3301, 0.6649, 0.5987], ["Ga", 0.3358, 0.1698, 0.5966], ["Ga", 0.4995, 0.498, 0.5944], ["Ga", 0.6621, 0.8299, 0.5992], ["Ga", 0.499, 0.0017, 0.5987], ["Ga", 0.662, 0.336, 0.596], ["Ga", 0.8277, 0.6659, 0.5968], ["Ga", 0.8351, 0.1687, 0.5912], ["N", 0.1646, 0.6604, 0.5832], ["N", 0.3353, 0.0022, 0.5832], ["N", 0.1661, 0.1668, 0.5842], ["N", 0.3317, 0.5011, 0.5841], ["N", 0.496, 0.8329, 0.5848], ["N", 0.499, 0.3334, 0.5806], ["N", 0.6634, 0.6685, 0.5827], ["N", 0.8323, 0.9984, 0.585], ["N", 0.6663, 0.1682, 0.5841], ["N", 0.8299, 0.4999, 0.5827], ["N", 0.9953, 0.8324, 0.5827], ["N", 0.0026, 0.3325, 0.5825], ["Ga", 0.1669, 0.6656, 0.5419], ["Ga", 0.3341, 0.001, 0.5419], ["Ga", 0.1665, 0.1666, 0.5426], ["Ga", 0.3327, 0.5005, 0.5422], ["Ga", 0.499, 0.8328, 0.5428], ["Ga", 0.4996, 0.3331, 0.5405], ["Ga", 0.6667, 0.6672, 0.5417], ["Ga", 0.8335, 0.9977, 0.5422], ["Ga", 0.665, 0.1667, 0.5415], ["Ga", 0.833, 0.5006, 0.5417], ["Ga", 0.9989, 0.8333, 0.5418], ["Ga", 0.0022, 0.3347, 0.5411], ["N", 0.0, 0.5, 0.528], ["N", 0.1667, 0.8333, 0.528], ["N", 0.0, 0.0, 0.528], ["N", 0.1667, 0.3333, 0.528], ["N", 0.3333, 0.6667, 0.528], ["N", 0.3333, 0.1667, 0.528], ["N", 0.5, 0.5, 0.528], ["N", 0.6667, 0.8333, 0.528], ["N", 0.5, 0.0, 0.528], ["N", 0.6667, 0.3333, 0.528], ["N", 0.8333, 0.6667, 0.528], ["N", 0.8333, 0.1667, 0.528], ["Ga", 0.0, 0.5, 0.4864], ["Ga", 0.1667, 0.8333, 0.4864], ["Ga", 0.0, 0.0, 0.4864], ["Ga", 0.1667, 0.3333, 0.4864], ["Ga", 0.3333, 0.6667, 0.4864], ["Ga", 0.3333, 0.1667, 0.4864], ["Ga", 0.5, 0.5, 0.4864], ["Ga", 0.6667, 0.8333, 0.4864], ["Ga", 0.5, 0.0, 0.4864], ["Ga", 0.6667, 0.3333, 0.4864], ["Ga", 0.8333, 0.6667, 0.4864], ["Ga", 0.8333, 0.1667, 0.4864], ["N", 0.1667, 0.6667, 0.4728], ["N", 0.3333, 1.0, 0.4728], ["N", 0.1667, 0.1667, 0.4728], ["N", 0.3333, 0.5, 0.4728], ["N", 0.5, 0.8333, 0.4728], ["N", 0.5, 0.3333, 0.4728], ["N", 0.6667, 0.6667, 0.4728], ["N", 0.8333, 1.0, 0.4728], ["N", 0.6667, 0.1667, 0.4728], ["N", 0.8333, 0.5, 0.4728], ["N", 0.0, 0.8333, 0.4728], ["N", 1.0, 0.3333, 0.4728], ["Ga", 0.1667, 0.6667, 0.4311], ["Ga", 0.3333, 1.0, 0.4311], ["Ga", 0.1667, 0.1667, 0.4311], ["Ga", 0.3333, 0.5, 0.4311], ["Ga", 0.5, 0.8333, 0.4311], ["Ga", 0.5, 0.3333, 0.4311], ["Ga", 0.6667, 0.6667, 0.4311], ["Ga", 0.8333, 1.0, 0.4311], ["Ga", 0.6667, 0.1667, 0.4311], ["Ga", 0.8333, 0.5, 0.4311], ["Ga", 0.0, 0.8333, 0.4311], ["Ga", 1.0, 0.3333, 0.4311], ["N", 0.0, 0.5, 0.4175], ["N", 0.1667, 0.8333, 0.4175], ["N", 0.0, 0.0, 0.4175], ["N", 0.1667, 0.3333, 0.4175], ["N", 0.3333, 0.6667, 0.4175], ["N", 0.3333, 0.1667, 0.4175], ["N", 0.5, 0.5, 0.4175], ["N", 0.6667, 0.8333, 0.4175], ["N", 0.5, 0.0, 0.4175], ["N", 0.6667, 0.3333, 0.4175], ["N", 0.8333, 0.6667, 0.4175], ["N", 0.8333, 0.1667, 0.4175], ["Ga", 0.0, 0.5, 0.3759], ["Ga", 0.1667, 0.8333, 0.3759], ["Ga", 0.0, 0.0, 0.3759], ["Ga", 0.1667, 0.3333, 0.3759], ["Ga", 0.3333, 0.6667, 0.3759], ["Ga", 0.3333, 0.1667, 0.3759], ["Ga", 0.5, 0.5, 0.3759], ["Ga", 0.6667, 0.8333, 0.3759], ["Ga", 0.5, 0.0, 0.3759], ["Ga", 0.6667, 0.3333, 0.3759], ["Ga", 0.8333, 0.6667, 0.3759], ["Ga", 0.8333, 0.1667, 0.3759], ["N", 0.1667, 0.6667, 0.3623], ["N", 0.3333, 1.0, 0.3623], ["N", 0.1667, 0.1667, 0.3623], ["N", 0.3333, 0.5, 0.3623], ["N", 0.5, 0.8333, 0.3623], ["N", 0.5, 0.3333, 0.3623], ["N", 0.6667, 0.6667, 0.3623], ["N", 0.8333, 1.0, 0.3623], ["N", 0.6667, 0.1667, 0.3623], ["N", 0.8333, 0.5, 0.3623], ["N", 0.0, 0.8333, 0.3623], ["N", 1.0, 0.3333, 0.3623], ["H", 0.3333, 1.0, 0.3406], ["H", 0.1667, 0.1667, 0.3406], ["H", 0.3333, 0.5, 0.3406], ["H", 0.5, 0.8333, 0.3406], ["H", 0.6667, 0.6667, 0.3406], ["H", 0.6667, 0.1667, 0.3406], ["H", 0.8333, 0.5, 0.3406], ["H", 0.0, 0.8333, 0.3406], ["H", 1.0, 0.3333, 0.3406], ["Ga", 0.005, 0.5048, 0.9989], ["Ga", 0.1651, 0.8351, 0.9992], ["Ga", 0.0041, 0.0008, 0.0004], ["Ga", 0.1638, 0.3315, 0.0014], ["Ga", 0.3347, 0.6709, 0.9982], ["Ga", 0.3352, 0.1712, 0.0011], ["Ga", 0.5028, 0.4959, 0.0006], ["Ga", 0.6675, 0.8346, 0.9992], ["Ga", 0.5012, 0.0037, 0.003], ["Ga", 0.6692, 0.3277, 0.0007], ["Ga", 0.8318, 0.669, 0.9979], ["Ga", 0.8406, 0.1682, 0.0014], ["N", 0.1701, 0.6701, 0.0133], ["N", 0.3322, 0.0027, 0.0138], ["N", 0.1692, 0.1693, 0.0145], ["N", 0.3354, 0.5013, 0.0119], ["N", 0.5003, 0.8347, 0.0132], ["N", 0.5051, 0.3311, 0.0145], ["N", 0.6654, 0.6655, 0.0132], ["N", 0.8354, 0.9997, 0.0138], ["N", 0.6724, 0.1656, 0.0148], ["N", 0.8334, 0.5004, 0.0117], ["N", 0.9983, 0.8305, 0.0139], ["N", 0.0019, 0.3388, 0.0148], ["Ga", 0.1672, 0.6672, 0.0547], ["Ga", 0.332, 0.9999, 0.0554], ["Ga", 0.1666, 0.1667, 0.0556], ["Ga", 0.3337, 0.5007, 0.0545], ["Ga", 0.5, 0.8327, 0.055], ["Ga", 0.5008, 0.3329, 0.0557], ["Ga", 0.6673, 0.6669, 0.0547], ["Ga", 0.8335, 0.9996, 0.0551], ["Ga", 0.668, 0.1669, 0.0559], ["Ga", 0.8339, 0.5009, 0.0543], ["Ga", 0.9995, 0.8325, 0.0549], ["Ga", 0.0001, 0.3346, 0.0556], ["N", 0.0, 0.5, 0.0689], ["N", 0.1667, 0.8333, 0.0689], ["N", 0.0, 0.0, 0.0689], ["N", 0.1667, 0.3333, 0.0689], ["N", 0.3333, 0.6667, 0.0689], ["N", 0.3333, 0.1667, 0.0689], ["N", 0.5, 0.5, 0.0689], ["N", 0.6667, 0.8333, 0.0689], ["N", 0.5, 0.0, 0.0689], ["N", 0.6667, 0.3333, 0.0689], ["N", 0.8333, 0.6667, 0.0689], ["N", 0.8333, 0.1667, 0.0689], ["Ga", 0.0, 0.5, 0.1105], ["Ga", 0.1667, 0.8333, 0.1105], ["Ga", 0.0, 0.0, 0.1105], ["Ga", 0.1667, 0.3333, 0.1105], ["Ga", 0.3333, 0.6667, 0.1105], ["Ga", 0.3333, 0.1667, 0.1105], ["Ga", 0.5, 0.5, 0.1105], ["Ga", 0.6667, 0.8333, 0.1105], ["Ga", 0.5, 0.0, 0.1105], ["Ga", 0.6667, 0.3333, 0.1105], ["Ga", 0.8333, 0.6667, 0.1105], ["Ga", 0.8333, 0.1667, 0.1105], ["N", 0.1667, 0.6667, 0.1241], ["N", 0.3333, 1.0, 0.1241], ["N", 0.1667, 0.1667, 0.1241], ["N", 0.3333, 0.5, 0.1241], ["N", 0.5, 0.8333, 0.1241], ["N", 0.5, 0.3333, 0.1241], ["N", 0.6667, 0.6667, 0.1241], ["N", 0.8333, 1.0, 0.1241], ["N", 0.6667, 0.1667, 0.1241], ["N", 0.8333, 0.5, 0.1241], ["N", 0.0, 0.8333, 0.1241], ["N", 1.0, 0.3333, 0.1241], ["Ga", 0.1667, 0.6667, 0.1658], ["Ga", 0.3333, 1.0, 0.1658], ["Ga", 0.1667, 0.1667, 0.1658], ["Ga", 0.3333, 0.5, 0.1658], ["Ga", 0.5, 0.8333, 0.1658], ["Ga", 0.5, 0.3333, 0.1658], ["Ga", 0.6667, 0.6667, 0.1658], ["Ga", 0.8333, 1.0, 0.1658], ["Ga", 0.6667, 0.1667, 0.1658], ["Ga", 0.8333, 0.5, 0.1658], ["Ga", 0.0, 0.8333, 0.1658], ["Ga", 1.0, 0.3333, 0.1658], ["N", 0.0, 0.5, 0.1794], ["N", 0.1667, 0.8333, 0.1794], ["N", 0.0, 0.0, 0.1794], ["N", 0.1667, 0.3333, 0.1794], ["N", 0.3333, 0.6667, 0.1794], ["N", 0.3333, 0.1667, 0.1794], ["N", 0.5, 0.5, 0.1794], ["N", 0.6667, 0.8333, 0.1794], ["N", 0.5, 0.0, 0.1794], ["N", 0.6667, 0.3333, 0.1794], ["N", 0.8333, 0.6667, 0.1794], ["N", 0.8333, 0.1667, 0.1794], ["Ga", 0.0, 0.5, 0.221], ["Ga", 0.1667, 0.8333, 0.221], ["Ga", 0.0, 0.0, 0.221], ["Ga", 0.1667, 0.3333, 0.221], ["Ga", 0.3333, 0.6667, 0.221], ["Ga", 0.3333, 0.1667, 0.221], ["Ga", 0.5, 0.5, 0.221], ["Ga", 0.6667, 0.8333, 0.221], ["Ga", 0.5, 0.0, 0.221], ["Ga", 0.6667, 0.3333, 0.221], ["Ga", 0.8333, 0.6667, 0.221], ["Ga", 0.8333, 0.1667, 0.221], ["N", 0.1667, 0.6667, 0.2346], ["N", 0.3333, 1.0, 0.2346], ["N", 0.1667, 0.1667, 0.2346], ["N", 0.3333, 0.5, 0.2346], ["N", 0.5, 0.8333, 0.2346], ["N", 0.5, 0.3333, 0.2346], ["N", 0.6667, 0.6667, 0.2346], ["N", 0.8333, 1.0, 0.2346], ["N", 0.6667, 0.1667, 0.2346], ["N", 0.8333, 0.5, 0.2346], ["N", 0.0, 0.8333, 0.2346], ["N", 1.0, 0.3333, 0.2346], ["H", 0.3333, 1.0, 0.2563], ["H", 0.1667, 0.1667, 0.2563], ["H", 0.3333, 0.5, 0.2563], ["H", 0.5, 0.8333, 0.2563], ["H", 0.6667, 0.6667, 0.2563], ["H", 0.6667, 0.1667, 0.2563], ["H", 0.8333, 0.5, 0.2563], ["H", 0.0, 0.8333, 0.2563], ["H", 1.0, 0.3333, 0.2563], ["Mg", 0.1792, 0.0388, 0.9394], ["O", 0.3784, 0.897, 0.7449], ["O", 0.832, 0.2933, 0.7756], ["B", 0.785, 0.997, 0.7796], ["B", 0.4233, 0.5241, 0.8969], ["O", 0.6336, 0.345, 0.635], ["B", 0.5969, 0.147, 0.9496], ["B", 0.9597, 0.41, 0.7728], ["O", 0.9157, 0.5951, 0.7207], ["B", 0.8438, 0.6691, 0.7152], ["O", 0.9527, 0.0411, 0.7006], ["Mg", 0.0004, 0.6781, 0.9405], ["O", 0.8934, 0.9087, 0.9054], ["O", 0.399, 0.7887, 0.6836], ["B", 0.7102, 0.2424, 0.7045], ["Mg", 0.3352, 0.3967, 0.6654], ["Mg", 0.3297, 0.4888, 0.8358], ["O", 0.8035, 0.8847, 0.7766], ["Mg", 0.6439, 0.6539, 0.6567], ["O", 0.1718, 0.317, 0.6933], ["O", 0.1574, 0.8197, 0.632], ["O", 0.0012, 0.3182, 0.9225], ["O", 0.1747, 0.5116, 0.8236], ["B", 0.4356, 0.3899, 0.7415], ["O", 0.3085, 0.9929, 0.6766], ["Mg", 0.9422, 0.6141, 0.8812], ["O", 0.6707, 0.2799, 0.9608], ["O", 0.4985, 0.8825, 0.9158], ["B", 0.9993, 0.5983, 0.6979], ["Mg", 0.6428, 0.794, 0.8061], ["Mg", 0.3409, 0.8702, 0.9409], ["O", 0.2939, 0.4851, 0.9085], ["O", 0.9536, 0.4447, 0.6337], ["O", 0.5648, 0.7704, 0.7379], ["B", 0.4977, 0.547, 0.7979], ["Mg", 0.6655, 0.1431, 0.8015], ["O", 0.9998, 0.541, 0.8489], ["Mg", 0.5922, 0.4533, 0.8619], ["Mg", 0.8507, 0.5034, 0.8219], ["O", 0.5126, 0.4557, 0.9623], ["O", 0.0535, 0.3651, 0.8624], ["Mg", 0.3461, 0.9718, 0.8288], ["Mg", 0.1101, 0.48, 0.6568], ["O", 0.3226, 0.5976, 0.7377], ["Mg", 0.4841, 0.2894, 0.8005], ["B", 0.4622, 0.6364, 0.7354], ["O", 0.7775, 0.6222, 0.8669], ["Mg", 0.1863, 0.507, 0.9406], ["O", 0.2966, 0.3103, 0.7506], ["O", 0.3718, 0.8844, 0.7968], ["O", 0.1577, 0.835, 0.7123], ["Mg", 0.8206, 0.4856, 0.6534], ["O", 0.0967, 0.5509, 0.7003], ["Mg", 0.1468, 0.4301, 0.723], ["Mg", 0.4488, 0.1242, 0.7421], ["O", 0.0159, 0.9935, 0.6384], ["O", 0.5072, 0.0063, 0.6384], ["O", 0.337, 0.6845, 0.9582], ["O", 0.832, 0.681, 0.9583], ["B", 0.79, 0.7009, 0.8428], ["Mg", 0.6401, 0.9641, 0.6591], ["O", 0.8125, 0.6589, 0.6357], ["B", 0.0759, 0.4749, 0.845], ["Mg", 0.5121, 0.7333, 0.9364], ["B", 0.2186, 0.889, 0.8914], ["O", 0.7514, 0.2571, 0.8378], ["O", 0.8476, 0.1147, 0.6643], ["O", 0.6711, 0.8303, 0.9607], ["B", 0.6227, 0.2639, 0.8406], ["O", 0.492, 0.3281, 0.9219], ["B", 0.9994, 0.2676, 0.9496], ["O", 0.5726, 0.2692, 0.8684], ["O", 0.4413, 0.5991, 0.6743], ["O", 0.5118, 0.1496, 0.8224], ["Mg", 0.083, 0.9024, 0.7439], ["Mg", 0.8522, 0.37, 0.9359], ["B", 0.0644, 0.6731, 0.7764], ["Mg", 0.5665, 0.9551, 0.7266], ["O", 0.8712, 0.195, 0.9622], ["O", 0.0746, 0.4167, 0.762], ["O", 0.6895, 0.0285, 0.8847], ["O", 0.8041, 0.2472, 0.7246], ["O", 0.8056, 0.0746, 0.755], ["O", 0.6269, 0.6039, 0.7877], ["Mg", 0.2639, 0.7318, 0.7182], ["O", 0.6205, 0.1355, 0.9204], ["B", 0.6021, 0.0069, 0.9064], ["B", 0.5047, 0.3492, 0.6428], ["O", 0.1083, 0.7645, 0.902], ["Mg", 0.045, 0.1616, 0.6596], ["Mg", 0.8532, 0.2015, 0.8636], ["O", 0.5202, 0.3337, 0.7393], ["B", 0.3923, 0.6826, 0.6667], ["O", 0.3429, 0.2028, 0.9612], ["O", 0.985, 0.6447, 0.6727], ["O", 0.7426, 0.6285, 0.6948], ["Mg", 0.4857, 0.1521, 0.6648], ["Mg", 0.623, 0.4292, 0.7041], ["B", 0.4446, 0.3265, 0.9485], ["O", 0.4923, 0.5261, 0.7326], ["O", 0.5039, 0.4753, 0.6333], ["O", 0.7199, 0.0028, 0.8038], ["O", 0.8593, 0.6902, 0.8202], ["O", 0.1981, 0.7013, 0.7689], ["O", 0.426, 0.476, 0.8695], ["O", 0.4094, 0.4125, 0.8075], ["O", 0.6476, 0.3962, 0.8254], ["O", 0.3067, 0.6588, 0.6413], ["O", 0.1648, 0.3424, 0.6379], ["Mg", 0.4636, 0.1682, 0.8993], ["Mg", 0.7666, 0.9039, 0.8749], ["O", 0.6434, 0.8147, 0.6378], ["O", 0.2601, 0.0753, 0.719], ["Mg", 0.1269, 0.3009, 0.8934], ["O", 0.501, 0.0305, 0.9635], ["O", 0.5755, 0.1244, 0.7026], ["O", 0.4413, 0.636, 0.8034], ["O", 0.7076, 0.9532, 0.6991], ["Mg", 0.8331, 0.7255, 0.7801], ["Mg", 0.2487, 0.5604, 0.783], ["O", 0.8729, 0.7759, 0.7338], ["B", 0.3257, 0.8412, 0.7711], ["O", 0.7232, 0.7797, 0.8427], ["Mg", 0.8475, 0.8633, 0.9454], ["Mg", 0.9991, 0.8083, 0.6508], ["O", 0.1223, 0.1239, 0.9071], ["O", 0.5473, 0.6113, 0.911], ["B", 0.9927, 0.0408, 0.8957], ["O", 0.1304, 0.3263, 0.9623], ["O", 0.2569, 0.9197, 0.8642], ["O", 0.169, 0.8451, 0.9603], ["O", 0.9648, 0.5341, 0.7842], ["O", 0.3813, 0.2163, 0.634], ["O", 0.0184, 0.5187, 0.9594], ["O", 0.616, 0.1191, 0.7589], ["O", 0.3348, 0.1433, 0.7772], ["O", 0.7408, 0.3551, 0.6881], ["B", 0.2428, 0.1731, 0.7643], ["B", 0.2428, 0.9669, 0.7014], ["Mg", 0.6741, 0.5337, 0.9301], ["Mg", 0.3152, 0.854, 0.6532], ["Mg", 0.1374, 0.1628, 0.7185], ["O", 0.4875, 0.3458, 0.674], ["O", 0.0338, 0.7739, 0.776], ["O", 0.3012, 0.9912, 0.9126], ["O", 0.9503, 0.0927, 0.8733], ["B", 0.8402, 0.0432, 0.6886], ["O", 0.0171, 0.0028, 0.9624], ["B", 0.7621, 0.1849, 0.7522], ["O", 0.1066, 0.0851, 0.7587], ["O", 0.8423, 0.5186, 0.9162], ["Mg", 0.7765, 0.884, 0.732]]}, "definitions": "The barrier for holes is the channel's valence edge less the insulator's, and that for electrons is the insulator's conduction edge less the channel's. By our own rule, the glass's valence edge passes over one filled level for every 20 anions, which in oxides usually puts it 0.2 to 0.7 eV under the highest, and with nitrogen can put it further. Its conduction edge passes over up to as many empty levels that are spread over fewer than ten atoms.", "run_times": ["r²SCAN and HSE06 on the channel's crystal (4 atoms): 11 s on 16 vCPUs (Intel Xeon).", "melt, quench and vibrations of the glass with PET-MAD, 6 runs (132 atoms): 3,853 to 4,611 s each on 4 vCPUs (AMD EPYC).", "r²SCAN relaxation of the glass in the DFT code, 6 runs (132 atoms): 146 to 517 s each on 16 vCPUs (AMD EPYC, Intel Xeon).", "levels of the glass in the DFT code, once with HSE06 and twice with dielectric-dependent PBE0, 6 runs (132 atoms): 343 to 592 s each on 16 vCPUs (Intel Xeon).", "melt and quench of the insulator on the channel with PET-MAD, 10 runs (320 atoms): 1,095 to 2,687 s each on 16 vCPUs (AMD EPYC, Intel Xeon).", "r²SCAN relaxation of the stack in the DFT code, 10 runs (410 atoms): 378 to 1,210 s each on 16 vCPUs (AMD EPYC, Intel Xeon)."]}